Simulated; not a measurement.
{"formula": "Na3NiOs2O9", "space_group": "P-3m1", "property": "Bader charges", "method": {"name": "r²SCAN+U (U = 2.4 eV on Ni), with Bader's analysis of the density", "program": "our DFT code", "known_error": "In our tests on over 100 crystals, our DFT code's and VASP's mean charges of an element differed by 0.01 e in the median, and by about 0.3 e at most, in perchlorates, where our DFT code's match a calculation with all the electrons."}, "notes": ["A Bader charge is not an oxidation state: in a salt it's usually smaller, and in an alloy it also counts how the atoms share the space.", "Our own script averages the atoms' charges, and gives any maximum of the density on a bond between two like atoms of a non-metal or metalloid to those atoms.", "Electrons between the atoms, as in an electride, count as an atom's unless the density has a maximum there.", "The values leave out spin–orbit coupling.", "The remaining notes are on the crystal's structure and ground state.", "A non-collinear magnetic order, of which none was calculated, may be lower.", "r²SCAN+U can choose the wrong magnetic order, or give one to a crystal that really has none."], "caution": "The crystal's structure or ground state is in some doubt; see the notes after the results.", "values": {"mean_charges_e": {"Na": 0.91, "Ni": 1.48, "Os": 2.68, "O": -1.06}, "mean_basin_volumes_Å3": {"Na": 8.5, "Ni": 8.1, "Os": 9.5, "O": 13.0}}, "structure": {"cell": {"a": 5.412, "c": 6.7}, "sites": [["Na", "1a", 0, 0, 0], ["Na", "2d", "1/3", "2/3", 0.3491], ["Ni", "1b", 0, 0, 0.5], ["Os", "2d", "1/3", "2/3", 0.8302], ["O", "3e", 0.5, 0, 0], ["O", "6i", 0.171, 0.829, 0.6789]], "relaxed_in": "r²SCAN+U (U = 2.4 eV on Ni)", "starting_structure": "a calculated one from the Alexandria database"}, "ground_state": {"method": "r²SCAN+U", "program": "our DFT code", "energy_above_hull_meV_per_atom": 48, "magnetic_order": "antiferromagnetic"}, "notes_on_the_results": {"notes": ["The remaining notes are on the crystal's structure and ground state.", "In its magnetic order, a distortion strains the crystal by up to 0.2% and shifts atoms by up to 0.03 Å, which is averaged out in the structure that is given.", "The crystal comes out as a metal with its U, which suits insulators: a U favours moments, and an order of charges or orbitals that would open a gap can be missed.", "Spin–orbit coupling takes the ground state's density of states at the Fermi level from 0.18 to 0.27 per eV per atom."]}, "run_times": {"this_property": ["Our DFT code, r²SCAN+U single point with Bader charges (30 atoms, 400 k-points, spin-polarised): 2.0 min on 16 vCPUs (Intel Xeon)."]}}